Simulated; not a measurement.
{"formula": "Cs3Mo2I9", "space_group": "P6_3/mmc", "property": "infrared spectrum", "method": {"name": "r²SCAN+U+rVV10 (U = 2.7 eV on Mo), from the harmonic vibrations at Γ and the Born charges, with those charges from Berry phases, and with the electronic permittivity in HSE06", "program": "dft", "known_error": "In our tests of r²SCAN on 200 measured infrared and Raman lines of 41 crystals, half of the frequencies were within 1.6% and nine in ten within 7%, soft ones worst, but no intensity was compared with a measurement; none of those tests was on a magnet."}, "notes": ["In our tests HSE06's electronic permittivity was 5% below the measured one in MnO, and 7 to 25% below PBEsol+U's in four oxides.", "By symmetry, the optical modes are 5A1g + 6E1g + 8E2g, seen in Raman spectra alone; 5A2u + 7E1u, seen in infrared spectra alone; and A1u + 2A2g + 6B1g + 2B1u + B2g + 5B2u + 6E2u, seen in neither.", "Only a few kinds of bond are examined in naming a mode's motion, so it may also stretch others.", "The magnetic order has less symmetry than the atoms, and the modes are averaged over its domains, so any splitting that it causes is left out.", "The lines are at their harmonic, transverse frequencies. Stability away from Γ wasn't calculated. Intensities are areas, averaged over directions and for a mole of the formula as it's written. A relative one has the largest as 100, and is null where symmetry forbids the line. Brackets give the direction of the field that is absorbed. Only the main shares of the kinetic energy are given.", "The values leave out spin–orbit coupling.", "The remaining notes are on the crystal's structure and ground state.", "r²SCAN+U+rVV10 can choose the wrong magnetic order, or give one to a crystal that really has none."], "caution": "Some of these results are doubtful; see the notes after them.", "structure": {"cell": {"a": 8.124, "c": 20.361}, "sites": [["Cs", "2b", 0, 0, 0.25], ["Cs", "4f", "1/3", "2/3", 0.0709], ["Mo", "4f", "1/3", "2/3", 0.663], ["I", "6h", 0.5035, 0.007, 0.25], ["I", "12k", 0.169, 0.338, 0.5872]], "relaxed_in": "r²SCAN+U+rVV10 (U = 2.7 eV on Mo)", "starting_structure": "a measured one from the Crystallography Open Database"}, "values": {"infrared_active_lines": 12, "strongest_line_cm-1": 201, "its_intensity_km_per_mol": 232, "total_intensity_km_per_mol": 583, "highest_polar_longitudinal_frequency_cm-1": 207, "lines": [{"frequency_cm-1": 13, "symmetry": "E2u", "relative_intensity": null, "raman_active": false, "kinetic_energy": "I 68%, Cs 28%", "motion": "turns Mo₂I₉ groups"}, {"frequency_cm-1": 17, "symmetry": "E2g", "relative_intensity": null, "raman_active": true, "kinetic_energy": "I 70%, Cs 17%", "motion": "shifts Mo₂I₉ groups"}, {"frequency_cm-1": 24, "symmetry": "A2g", "relative_intensity": null, "raman_active": false, "kinetic_energy": "I 100%", "motion": "turns Mo₂I₉ groups"}, {"frequency_cm-1": 24, "symmetry": "E1g", "relative_intensity": null, "raman_active": true, "kinetic_energy": "I 90%", "motion": "turns Mo₂I₉ groups"}, {"frequency_cm-1": 28, "symmetry": "B1g", "relative_intensity": null, "raman_active": false, "kinetic_energy": "I 57%, Cs 34%", "motion": "shifts Mo₂I₉ groups"}, {"frequency_cm-1": 30, "symmetry": "B1u", "relative_intensity": null, "raman_active": false, "kinetic_energy": "I 100%", "motion": "turns Mo₂I₉ groups"}, {"frequency_cm-1": 34, "symmetry": "E1u (⊥ c)", "relative_intensity": 3, "raman_active": false, "kinetic_energy": "Cs 52%, I 46%"}, {"frequency_cm-1": 38, "symmetry": "B2g", "relative_intensity": null, "raman_active": false, "kinetic_energy": "I 100%", "motion": "bends Mo₂I₉ groups"}, {"frequency_cm-1": 39, "symmetry": "E2g", "relative_intensity": null, "raman_active": true, "kinetic_energy": "I 55%, Cs 45%"}, {"frequency_cm-1": 39, "symmetry": "B2u", "relative_intensity": null, "raman_active": false, "kinetic_energy": "Cs 58%, I 38%"}, {"frequency_cm-1": 40, "symmetry": "E1g", "relative_intensity": null, "raman_active": true, "kinetic_energy": "Cs 84%, I 16%"}, {"frequency_cm-1": 40, "symmetry": "E2g", "relative_intensity": null, "raman_active": true, "kinetic_energy": "Cs 51%, I 49%"}, {"frequency_cm-1": 41, "symmetry": "A1g", "relative_intensity": null, "raman_active": true, "kinetic_energy": "Cs 88%"}, {"frequency_cm-1": 42, "symmetry": "A2u (∥ c)", "relative_intensity": 8, "raman_active": false, "kinetic_energy": "Cs 83%"}, {"frequency_cm-1": 43, "symmetry": "A1u", "relative_intensity": null, "raman_active": false, "kinetic_energy": "I 100%", "motion": "bends Mo₂I₉ groups"}, {"frequency_cm-1": 45, "symmetry": "B1g", "relative_intensity": null, "raman_active": false, "kinetic_energy": "Cs 74%, I 21%"}, {"frequency_cm-1": 46, "symmetry": "B1g", "relative_intensity": null, "raman_active": false, "kinetic_energy": "Cs 86%"}, {"frequency_cm-1": 47, "symmetry": "E2u", "relative_intensity": null, "raman_active": false, "kinetic_energy": "Cs 69%, I 27%"}, {"frequency_cm-1": 47, "symmetry": "E1u (⊥ c)", "relative_intensity": 34, "raman_active": false, "kinetic_energy": "Cs 76%, I 19%"}, {"frequency_cm-1": 47, "symmetry": "A2u (∥ c)", "relative_intensity": 14, "raman_active": false, "kinetic_energy": "Cs 89%"}, {"frequency_cm-1": 48, "symmetry": "E2g", "relative_intensity": null, "raman_active": true, "kinetic_energy": "Cs 70%, I 25%"}, {"frequency_cm-1": 51, "symmetry": "E1u (⊥ c)", "relative_intensity": 9, "raman_active": false, "kinetic_energy": "I 65%, Cs 35%", "motion": "bends Mo₂I₉ groups"}, {"frequency_cm-1": 57, "symmetry": "A2g", "relative_intensity": null, "raman_active": false, "kinetic_energy": "I 100%", "motion": "bends Mo₂I₉ groups"}, {"frequency_cm-1": 58, "symmetry": "B1u", "relative_intensity": null, "raman_active": false, "kinetic_energy": "I 100%", "motion": "bends Mo₂I₉ groups"}, {"frequency_cm-1": 62, "symmetry": "E2u", "relative_intensity": null, "raman_active": false, "kinetic_energy": "I 98%", "motion": "bends Mo₂I₉ groups"}, {"frequency_cm-1": 63, "symmetry": "A1g", "relative_intensity": null, "raman_active": true, "kinetic_energy": "I 77%", "motion": "bends Mo₂I₉ groups"}, {"frequency_cm-1": 63, "symmetry": "B2u", "relative_intensity": null, "raman_active": false, "kinetic_energy": "I 49%, Cs 40%", "motion": "bends Mo₂I₉ groups"}, {"frequency_cm-1": 66, "symmetry": "E1g", "relative_intensity": null, "raman_active": true, "kinetic_energy": "I 86%", "motion": "bends Mo₂I₉ groups"}, {"frequency_cm-1": 69, "symmetry": "E1u (⊥ c)", "relative_intensity": 0, "raman_active": false, "kinetic_energy": "I 91%", "motion": "bends Mo₂I₉ groups"}, {"frequency_cm-1": 72, "symmetry": "E2g", "relative_intensity": null, "raman_active": true, "kinetic_energy": "I 89%", "motion": "bends Mo₂I₉ groups"}, {"frequency_cm-1": 79, "symmetry": "E1g", "relative_intensity": null, "raman_active": true, "kinetic_energy": "I 88%", "motion": "bends Mo₂I₉ groups"}, {"frequency_cm-1": 81, "symmetry": "A2u (∥ c)", "relative_intensity": 3, "raman_active": false, "kinetic_energy": "I 92%", "motion": "bends Mo₂I₉ groups"}, {"frequency_cm-1": 81, "symmetry": "E2g", "relative_intensity": null, "raman_active": true, "kinetic_energy": "I 89%", "motion": "bends Mo₂I₉ groups"}, {"frequency_cm-1": 81, "symmetry": "E2u", "relative_intensity": null, "raman_active": false, "kinetic_energy": "I 88%", "motion": "bends Mo₂I₉ groups"}, {"frequency_cm-1": 82, "symmetry": "E1u (⊥ c)", "relative_intensity": 0, "raman_active": false, "kinetic_energy": "I 89%", "motion": "bends Mo₂I₉ groups"}, {"frequency_cm-1": 82, "symmetry": "B1g", "relative_intensity": null, "raman_active": false, "kinetic_energy": "I 92%", "motion": "bends Mo₂I₉ groups"}, {"frequency_cm-1": 86, "symmetry": "B2u", "relative_intensity": null, "raman_active": false, "kinetic_energy": "I 87%", "motion": "bends Mo₂I₉ groups"}, {"frequency_cm-1": 87, "symmetry": "A1g", "relative_intensity": null, "raman_active": true, "kinetic_energy": "I 85%", "motion": "bends Mo₂I₉ groups"}, {"frequency_cm-1": 96, "symmetry": "E1g", "relative_intensity": null, "raman_active": true, "kinetic_energy": "I 94%", "motion": "stretches Mo–I antisymmetrically"}, {"frequency_cm-1": 97, "symmetry": "E2u", "relative_intensity": null, "raman_active": false, "kinetic_energy": "I 92%", "motion": "stretches Mo–I antisymmetrically"}, {"frequency_cm-1": 114, "symmetry": "E2g", "relative_intensity": null, "raman_active": true, "kinetic_energy": "I 99%", "motion": "stretches Mo–I"}, {"frequency_cm-1": 115, "symmetry": "E1u (⊥ c)", "relative_intensity": 0, "raman_active": false, "kinetic_energy": "I 98%", "motion": "stretches Mo–I"}, {"frequency_cm-1": 122, "symmetry": "A2u (∥ c)", "relative_intensity": 3, "raman_active": false, "kinetic_energy": "I 93%", "motion": "stretches Mo–I"}, {"frequency_cm-1": 124, "symmetry": "B1g", "relative_intensity": null, "raman_active": false, "kinetic_energy": "I 93%", "motion": "stretches Mo–I"}, {"frequency_cm-1": 131, "symmetry": "B2u", "relative_intensity": null, "raman_active": false, "kinetic_energy": "I 99%", "motion": "stretches Mo–I symmetrically"}, {"frequency_cm-1": 132, "symmetry": "A1g", "relative_intensity": null, "raman_active": true, "kinetic_energy": "I 98%", "motion": "stretches Mo–I symmetrically"}, {"frequency_cm-1": 185, "symmetry": "E1g", "relative_intensity": null, "raman_active": true, "kinetic_energy": "Mo 74%, I 26%", "motion": "stretches Mo–I antisymmetrically"}, {"frequency_cm-1": 189, "symmetry": "E2u", "relative_intensity": null, "raman_active": false, "kinetic_energy": "Mo 73%, I 27%", "motion": "stretches Mo–I antisymmetrically"}, {"frequency_cm-1": 189, "symmetry": "A2u (∥ c)", "relative_intensity": 77, "raman_active": false, "kinetic_energy": "Mo 73%, I 27%", "motion": "stretches Mo–I"}, {"frequency_cm-1": 197, "symmetry": "E2g", "relative_intensity": null, "raman_active": true, "kinetic_energy": "Mo 76%, I 24%", "motion": "stretches Mo–I"}, {"frequency_cm-1": 199, "symmetry": "B1g", "relative_intensity": null, "raman_active": false, "kinetic_energy": "Mo 72%, I 28%", "motion": "stretches Mo–I"}, {"frequency_cm-1": 201, "symmetry": "E1u (⊥ c)", "relative_intensity": 100, "raman_active": false, "kinetic_energy": "Mo 75%, I 25%", "motion": "stretches Mo–I"}, {"frequency_cm-1": 202, "symmetry": "A1g", "relative_intensity": null, "raman_active": true, "kinetic_energy": "Mo 72%, I 28%", "motion": "stretches Mo–I symmetrically"}, {"frequency_cm-1": 202, "symmetry": "B2u", "relative_intensity": null, "raman_active": false, "kinetic_energy": "Mo 73%, I 27%", "motion": "stretches Mo–I symmetrically"}]}, "ground_state": {"method": "r²SCAN+U+rVV10", "program": "dft", "energy_above_hull_meV_per_atom": 0, "magnetic_order": "antiferromagnetic"}, "notes_on_the_results": {"notes": ["The Born charges, as means over directions and each element's atoms, are 1.37 for Cs, 1.99 for Mo and −0.90 for I. A line's dipole needn't follow from the mean Born charges, since their principal values run from −1.52 to −0.28 for I.", "The lowest vibration at Γ, at 13 cm⁻¹, is too near zero to tell whether the crystal would distort.", "The remaining notes are on the crystal's structure and ground state.", "A U works against bonds between atoms of Mo or W, and favours moments in their place. In this crystal, atoms of Mo or W have moments, and their polyhedra share edges or faces. Not all such neighbours really bond. But if these do, their moments, their couplings and the gap may be false, and a form with shorter bonds may be more stable.", "The ground state's band edges weren't searched for again with spin–orbit coupling, so its gap with that may be too wide.", "The gap in r²SCAN+U+rVV10 may be too narrow, but a U on Mo or W can also open a gap in a crystal that is really a metal."]}, "run_times": {"this_property": ["r²SCAN+U+rVV10 finite-difference Γ-point phonons with their ground state (56 atoms, 8 k-points, spin-polarised): 89 min on 16 vCPUs (Intel Xeon).", "r²SCAN+U+rVV10 single point with Berry-phase polarisation, 29 runs (56 atoms, 16 k-points, spin-polarised): 1.8 to 8.5 min each on 16 vCPUs, summing to 2.4 h.", "HSE06 single point (56 atoms, 4 k-points, spin-polarised): 8.9 min on 16 vCPUs (AMD EPYC).", "HSE06 DFPT permittivity and Born charges with their ground state (56 atoms, 4 k-points, further k-points of its own for the field's response, spin-polarised): 2.2 h on 32 vCPUs (Intel Xeon).", "Together these used 135 vCPU-hours."]}}